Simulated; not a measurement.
{"formula": "AlNbO4", "space_group": "C2/m", "property": "band gap under pressure", "method": {"name": "r²SCAN, from cells of slightly less and more volume with the shape and atoms relaxed, at 0 K", "program": "dft", "known_error": "In our tests of r²SCAN on nine mostly stiff crystals without moments, the gap's dE/d ln V was on average 1.0 eV from the measured one and its dE/dP 7 meV per GPa, though a soft crystal's error per GPa can be many times that."}, "notes": ["The remaining notes are on the crystal's structure and ground state.", "A crystal with this formula and space group has been made, but this one began from another, predicted structure, and needn't have the same arrangement of atoms.", "In a wide-gap oxide of Ti, V, Nb, Ta, Mo or W, the gap in r²SCAN is typically 0 to 15% below the measured edge of absorption, by our tests."], "caution": "Some of these results are doubtful; see the notes after them.", "values": {"gap_slope_with_pressure_meV_per_GPa": 3.8, "gap_slope_with_log_volume_eV": -0.74, "least_direct_gap_slope_with_log_volume_eV": -1.81, "hydrostatic_bulk_modulus_GPa": 193}, "structure": {"cell": {"a": 12.052, "b": 3.76, "c": 13.015, "beta": 106.65}, "sites": [["Al", "4i", 0.0946, 0, 0.3439], ["Al", "4i", 0.195, 0, 0.1537], ["Nb", "4i", 0.1074, 0, 0.8655], ["Nb", "4i", 0.1979, 0, 0.6347], ["O", "4i", 0.0573, 0, 0.188], ["O", "4i", 0.0621, 0, 0.683], ["O", "4i", 0.1332, 0, 0.0086], ["O", "4i", 0.1379, 0, 0.4924], ["O", "4i", 0.258, 0, 0.3223], ["O", "4i", 0.269, 0, 0.8289], ["O", "4i", 0.3522, 0, 0.1469], ["O", "4i", 0.3693, 0, 0.6525]], "relaxed_in": "r²SCAN", "starting_structure": "a calculated one from the Materials Project"}, "ground_state": {"method": "r²SCAN", "program": "dft", "energy_above_hull_meV_per_atom": 39, "band_gap_eV": 3.39, "magnetic_order": "none"}, "notes_on_the_results": {"notes": ["With 2% less and more volume (steps of 0.02 in ln V), and the shape and atoms relaxed, the pressure changes by +4.02 and −3.70 GPa, which is a bulk modulus of 193 GPa. Each 1% of volume changes a by 0.35%, b by 0.33% and c by 0.33%, and the angles too.", "The r²SCAN gap changes by +14 meV when squeezed and by −15 meV when stretched, so dE/d ln V is −0.74 eV and dE/dP is 3.8 meV per GPa.", "The least direct gap changes by +36 meV when squeezed and by −36 meV when stretched, so its dE/d ln V is −1.81 eV and its dE/dP is 9.4 meV per GPa.", "A slope of under 1 eV in the volume is within the method's error, so even its sign is unsure.", "The remaining notes are on the crystal's structure and ground state.", "The crystal lies 39 meV per atom above another structure of this formula, one from the Materials Project in space group C2/m too but with its atoms arranged differently."]}, "run_times": {"this_property": ["r²SCAN relaxation in a fixed cell, 9 runs (24 atoms, 144 k-points): from 14 s (5 steps) to 33 s (6 steps) on 16 vCPUs (AMD EPYC), summing to 3.6 min.", "r²SCAN single point with band energies, 3 runs (24 atoms, 36 k-points, bands at 38 k-points): 4 to 11 s each on 16 vCPUs (AMD EPYC), summing to 24 s.", "Together these used 65 vCPU-minutes."]}}